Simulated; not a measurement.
{"formula": "K3Tl2PaSe6", "space_group": "C2/m", "property": "electric field gradients and quadrupole couplings", "method": {"name": "r²SCAN+rVV10", "program": "dft", "known_error": "In our tests on 74 crystals, 83 quadrupole couplings of various elements lay typically 10% from the measured ones, and within 25% four times in five, though small ones can be far off."}, "notes": ["The gradients are for atoms at rest. Vzz is the tensor's principal value of largest size. A coupling is the size of eQVzz/h, for the isotope's tabulated quadrupole moment Q (Stone, IAEA, INDC(NDS)-0833, 2021). A site's number counts its element's sites in the structure's order.", "Spin–orbit coupling is left out, which can move the gradients at and beside Tl and Pa. In our tests it moved some heavy elements' by next to nothing, and Bi's in Bi₂Se₃ by over half.", "We haven't compared a gradient at Tl with measurement, so the known error doesn't cover it.", "The remaining notes are on the crystal's structure and ground state.", "Few compounds of Pa have been made, so a missing competing phase is likelier than usual."], "caution": "Some of these results are doubtful; see the notes after them.", "structure": {"cell": {"a": 7.436, "b": 12.853, "c": 7.92, "beta": 108.08}, "sites": [["K", "2a", 0, 0, 0], ["K", "4g", 0, 0.3232, 0], ["Tl", "4h", 0, 0.1645, 0.5], ["Pa", "2d", 0, 0.5, 0.5], ["Se", "4i", 0.2665, 0, 0.7164], ["Se", "8j", 0.2245, 0.3458, 0.712]], "relaxed_in": "r²SCAN+rVV10", "starting_structure": "a calculated one from the Alexandria database"}, "values": {"sites": {"K1": {"Vzz_1e21_V_per_m2": -1.93, "asymmetry": 0.24, "Vzz_axis": "at 38° to its shortest bond (to Se)", "isotope": "39K", "quadrupole_coupling_size_MHz": 2.82, "highest_NQR_line_MHz": 1.42}, "K2": {"Vzz_1e21_V_per_m2": -1.43, "asymmetry": 0.14, "Vzz_axis": "at 34° to its shortest bond (to Se)", "isotope": "39K", "quadrupole_coupling_size_MHz": 2.08, "highest_NQR_line_MHz": 1.04}, "Tl": {"Vzz_1e21_V_per_m2": -1.31, "asymmetry": 0.34}, "Pa": {"Vzz_1e21_V_per_m2": null}, "Se1": {"Vzz_1e21_V_per_m2": -10.4, "asymmetry": 0.09}, "Se2": {"Vzz_1e21_V_per_m2": -9.7, "asymmetry": 0.18}}}, "ground_state": {"method": "r²SCAN+rVV10", "program": "dft", "energy_above_hull_meV_per_atom": 50, "magnetic_order": "none"}, "notes_on_the_results": {"notes": ["In 10²¹ V/m², Vzz comes out as +1.1 (asymmetry 0.48) at Pa. That isn't given as a value, since the f shell may be partly filled, and this calculation can't be relied on for which of its orbitals are filled.", "At Tl, Se1 and Se2, a coarser mesh of k-points may change the gradient by up to a quarter, or by 0.04 × 10²¹ V/m² where it is small."]}, "run_times": {"this_property": ["r²SCAN+rVV10 single point with electric field gradients, 2 runs (12 atoms): 13 s (256 k-points) and 46 s (525 k-points) on 16 vCPUs."]}}